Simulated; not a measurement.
{"formula": "V5W4Al", "space_group": "P4/mmm", "property": "Bader charges", "method": {"name": "r²SCAN, with Bader's analysis of the density", "program": "our DFT code", "known_error": "In our tests on over 100 crystals, our DFT code's and VASP's mean charges of an element differed by 0.01 e in the median, and by about 0.3 e at most, in perchlorates, where our DFT code's match a calculation with all the electrons."}, "notes": ["Sites are numbered by element in the order of the structure's list, and are given only where an element's atoms differ by 0.05 e or more.", "A Bader charge is not an oxidation state: in a salt it's usually smaller, and in an alloy it also counts how the atoms share the space.", "Our own script averages the atoms' charges, and gives any maximum of the density on a bond between two like atoms of a non-metal or metalloid to those atoms.", "Electrons between the atoms, as in an electride, count as an atom's unless the density has a maximum there.", "The values leave out spin–orbit coupling."], "caution": "The crystal's structure or ground state is in some doubt; see the notes after the results.", "values": {"mean_charges_e": {"V": 0.66, "W": -0.83, "Al": 0.02}, "charges_of_unlike_sites_e": {"V1": 0.74, "V2": 0.77, "V3": 0.51, "W1": -0.77, "W2": -0.89}, "mean_basin_volumes_Å3": {"V": 10.8, "W": 19.2, "Al": 13.9}}, "structure": {"cell": {"a": 3.101, "c": 15.024}, "sites": [["V", "1a", 0, 0, 0], ["V", "2g", 0, 0, 0.2017], ["V", "2g", 0, 0, 0.3983], ["W", "2h", 0.5, 0.5, 0.1014], ["W", "2h", 0.5, 0.5, 0.3051], ["Al", "1d", 0.5, 0.5, 0.5]], "relaxed_in": "r²SCAN", "starting_structure": "a calculated one from the Alexandria database"}, "ground_state": {"method": "r²SCAN", "program": "our DFT code", "energy_above_hull_meV_per_atom": 51, "magnetic_order": "antiferromagnetic"}, "notes_on_the_results": {"notes": ["The remaining notes are on the crystal's structure and ground state.", "DFT often gives a metal weak moments that the real one lacks, so this one's may not be real."]}, "run_times": {"this_property": ["Our DFT code, r²SCAN single point with Bader charges (10 atoms, 676 k-points, spin-polarised): 64 s on 16 vCPUs (AMD EPYC)."]}}